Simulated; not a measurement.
{"formula": "Fe6Ge2Si", "space_group": "P-62m", "property": "orbital make-up of the electronic states", "method": {"name": "r²SCAN, with Löwdin's projections of the states", "program": "our DFT code", "known_error": "In our tests on 61 crystals, our DFT code and VASP agreed within 0.05 eV on a centre and 1 point on a share nine times in ten, but another choice of orbitals often changes a share by 10 to 60% of itself, and typically moves a centre by 0.1 eV, or by 0.3 for an early metal's d and 0.7 for a metal's p."}, "notes": ["Our DFT code projects the states on free atoms' orbitals, made orthogonal by Löwdin's method, and our own script averages over energy, so counts and shares are approximate.", "A shell's centre is the mean energy of the middle 80% of its filled states, over all its element's atoms, and its marks are the means around their 10% and 90% points. Its count includes its share of the bonds, so a formally empty shell has one too.", "Energies are from the Fermi level, and states are counted down to −12 eV, or −17 for Ge 4s, Ge 4p and Si 3p. A shell may have gaps between its marks, so its centre is a mean and needn't be a level. Weight in a distant band can pull a mark far out, and the centre too.", "Densities of states are of both spins, and are converged to about 5%, except beside narrow peaks and in dips. Those at the Fermi level are averaged over about 0.1 eV, so beside a steep edge they take in its tail.", "The rest of the states lies in shells that aren't named, such as most elements' outer s, or in no orbital, as between the atoms. Most metals' empty p shells aren't projected on, so their neighbours' counts and shares take in part of that weight.", "The remaining notes are on the crystal's structure and ground state.", "r²SCAN puts the magnetic metals Cr, Fe and Co too low in energy beside many of their compounds, so one that has been made can seem unstable, most of all where that element is among its competing phases.", "r²SCAN can give a metal moments that are too large, or that the real one lacks, and can choose the wrong order."], "structure": {"cell": {"a": 6.446, "c": 3.04}, "sites": [["Fe", "3f", 0.262, 0, 0], ["Fe", "3g", 0.6151, 0, 0.5], ["Ge", "2c", "1/3", "2/3", 0], ["Si", "1b", 0, 0, 0.5]], "relaxed_in": "r²SCAN", "starting_structure": "a calculated one from the Open Quantum Materials Database"}, "values": {"filled_shells": {"Fe 3d": {"electrons_per_atom": 6.9, "centre_eV": -2.86, "lower_mark_eV": -5.0, "upper_mark_eV": -1.0}, "Ge 4s": {"electrons_per_atom": 1.5, "centre_eV": -10.09, "lower_mark_eV": -12.0, "upper_mark_eV": -4.8}, "Ge 4p": {"electrons_per_atom": 3.2, "centre_eV": -4.64, "lower_mark_eV": -7.5, "upper_mark_eV": -1.8}, "Si 3p": {"electrons_per_atom": 3.1, "centre_eV": -4.91, "lower_mark_eV": -7.3, "upper_mark_eV": -2.3}}, "states_at_the_fermi_level_per_eV_per_atom": 0.33, "mean_states_per_eV_per_atom_in_ranges_from_the_fermi_level": {"−1.5 to 0 eV": 0.59, "−0.3 to 0 eV": 0.38, "0 to 0.3 eV": 0.38, "0 to 1.5 eV": 0.92}, "shares_at_the_fermi_level_percent": {"Fe 3d": 83, "Ge 4p": 8, "Si 3p": 2, "Ge 4s": 2, "the rest": 4}, "states_at_the_fermi_level_per_eV_per_atom_of_its_element": {"Fe 3d": 0.41, "Ge 4s": 0.027, "Ge 4p": 0.12, "Si 3p": 0.068}}, "ground_state": {"method": "r²SCAN", "program": "our DFT code", "energy_above_hull_meV_per_atom": 53, "magnetic_order": "ferromagnetic"}, "notes_on_the_results": {"notes": ["Within 1.5 eV of the Fermi level the density of states, per eV and atom and averaged over about 0.1 eV, is highest (1.36) at +1.10 eV. Within 1.5 eV of the Fermi level it is lowest (0.31) at −0.10 eV."]}, "run_times": {"this_property": ["Our DFT code, r²SCAN single point with density of states (9 atoms, 588 k-points, 3,168-point k-mesh for the density of states, spin-polarised): 47 s on 16 vCPUs (AMD EPYC)."]}}